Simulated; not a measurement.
{"formula": "C10H10N4O", "space_group": "Cc", "property": "refractive index and optical absorption", "method": {"name": "r²SCAN+rVV10 by independent particles, moved to HSE06's gap, without excitons, local fields, phonons or spin–orbit coupling", "program": "dft", "known_error": "In our tests on three crystals of molecules or rare-gas atoms the refractive index was 6 to 9% too high, partly because their relaxed cells are denser than the measured ones."}, "notes": ["Local fields, which are strong in a molecule or a molecular ion, would lower the index most along its bonds, and can halve the birefringence, though they hardly changed a carbonate's.", "The onsets rest on HSE06's gap, which is too narrow in such crystals, and leave out excitons, which lower a real edge and so take back much of that error, or reverse it. In our two tests, that gap lay 0.3 and 0.4 eV above the measured edge of absorption.", "Coordinates of k are in the reciprocal axes of the conventional cell.", "The remaining notes are on the crystal's structure and ground state.", "In a crystal of molecules, the gap in r²SCAN+rVV10 was typically 35 to 45% narrower than by G₀W₀ in our tests."], "structure": {"cell": {"a": 4.47, "b": 22.922, "c": 9.219, "beta": 98.49}, "sites": [["C", "4a", 0, 0.0143, 0], ["C", "4a", 0.0055, 0.0911, 0.1785], ["C", "4a", 0.1099, 0.0374, 0.1371], ["C", "4a", 0.1042, 0.3798, 0.9845], ["C", "4a", 0.1761, 0.4016, 0.4468], ["C", "4a", 0.2295, 0.3167, 0.1729], ["C", "4a", 0.2831, 0.3292, 0.0258], ["C", "4a", 0.2846, 0.4553, 0.4051], ["C", "4a", 0.2894, 0.3785, 0.5835], ["C", "4a", 0.4374, 0.1307, 0.845], ["H", "4a", 0.0839, 0.0275, 0.4689], ["H", "4a", 0.0906, 0.1103, 0.2839], ["H", "4a", 0.0865, 0.4035, 0.8822], ["H", "4a", 0.2036, 0.4728, 0.2971], ["H", "4a", 0.2731, 0.2652, 0.3606], ["H", "4a", 0.2096, 0.3365, 0.6159], ["H", "4a", 0.2307, 0.1049, 0.8217], ["H", "4a", 0.2775, 0.0132, 0.2104], ["H", "4a", 0.3812, 0.1719, 0.8937], ["H", "4a", 0.4885, 0.2474, 0.2184], ["O", "4a", 0.1098, 0.2414, 0.5059], ["N", "4a", 0.0315, 0.3573, 0.2036], ["N", "4a", 0.3479, 0.2747, 0.2617], ["N", "4a", 0.4571, 0.3013, 0.9436], ["N", "4a", 0.4591, 0.103, 0.5894]], "relaxed_in": "r²SCAN+rVV10", "starting_structure": "a measured one from the Crystallography Open Database"}, "values": {"refractive_index_at_long_wavelengths": 1.78, "electronic_permittivity": 3.17, "refractive_index_at_589_nm": 1.84, "refractive_index_at_589_nm_by_polarisation": {"at 25° from a": 1.77, "along b": 1.83, "at 16° from c": 1.9}, "birefringence_at_long_wavelengths": 0.105, "birefringence_at_589_nm": 0.131, "abbe_number": 17, "onset_of_direct_absorption_at_1_per_μm_eV": 3.58, "onset_above_band_gap_eV": 0.3, "onset_of_direct_absorption_at_10_per_μm_eV": 3.69, "direct_absorption_at_589_nm_per_μm": 0, "efficiency_of_an_ideal_solar_cell_0.5_μm_thick_by_direct_absorption_percent": 1.3}, "ground_state": {"method": "r²SCAN+rVV10", "program": "dft", "energy_above_hull_meV_per_atom": 303, "magnetic_order": "none"}, "notes_on_the_results": {"notes": ["Every transition is moved up by 1.22 eV, which makes the least direct gap 3.29 eV, as in HSE06. That is also its band gap.", "The transition across r²SCAN+rVV10's least direct gap, at the zone-boundary point k = (0.5, 0.5, −0.5), is forbidden or nearly so: its Kane energy 2|p|²/m is under 0.01 eV. The first transition at that point whose mean Kane energy is 1 eV or more lies 2.58 eV higher.", "Some polarisation reaches 1 per μm at 3.54 eV, and at 3.81 eV all of them do, a spread of 0.27 eV. The first polarisation lies at 20° from a and the last at 49° from a, 69° apart.", "Up to 10 eV, the mean ε₂, smoothed by 0.1 eV, has 6 peaks, of which the lowest in energy and the most prominent are 2.4 at 3.8 eV, 2.7 at 5.0 eV, 7.4 at 6.5 eV and 1.3 at 7.7 eV.", "The remaining notes are on the crystal's structure and ground state.", "Its volume ends 5% smaller than in the measured structure from which it began. The calculation leaves out thermal and zero-point expansion."]}, "run_times": {"this_property": ["HSE06 single point with band energies (50 atoms, 36 k-points, bands at 3 k-points): 37 s on 32 vCPUs (AMD EPYC).", "r²SCAN+rVV10 single point with independent-particle optics (50 atoms, 48 k-points, 24-point k-mesh for the optics, 193 bands, k·p interpolation between the k-points): 36 s on 16 vCPUs (AMD EPYC).", "r²SCAN+rVV10 single point with independent-particle optics (50 atoms, 48 k-points, 1 k-point for the optics, 64 empty bands): 38 s on 16 vCPUs (AMD EPYC).", "Together these used 39 vCPU-minutes."]}}